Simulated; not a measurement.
{"fragment": "CH3CHCH2", "formula": "C3H6", "face": "NbSi₂(10-12)", "about": "Part of a network of reactions for the thermal atomic layer deposition of NbSi2 on itself. The slab was cut from the crystal at rev-vdW-DF2's lattice (a = 4.810, c = 6.607 Å), and is 7.6 Å thick, with its lowest 52% of atoms held and Si outermost. In rev-vdW-DF2 it had the lowest surface energy, by only 1 to 3%, of 24 endings of 6 low-index faces that aren't polar, each in its smallest cell, at chemical potentials midway between those of the film's equilibria with its two neighbouring solids. In rev-vdW-DF2's tests of this slab with Cl, CO and an adatom, a finer k-mesh than the energies' moved an energy of adsorption by up to 0.006 eV (0.5%), a wider cell (where the site was the same) by 0.01 eV (1.0%), and more held layers by 0.03 eV (2.5%), where the percentages are of those energies' mean size.", "method": "Plane-wave PAW DFT. rev-vdW-DF2 made the structures and vibrations, from starts that learned potentials proposed, and r²SCAN+rVV10, optB88-vdW and RPBE are single points on those structures. optB88-vdW is close kin to rev-vdW-DF2, so their agreement shows little, and RPBE has no dispersion, so it binds large fragments too weakly. A star marks what is adsorbed. Each fragment is alone in its cell on a clean face, where a film that grows is crowded and rough. Energies are electronic, with no zero-point energy unless they say so. The slab is Nb27Si60, with its lowest 45 atoms held, in a cell of 1.53 nm² by 25 Å, with a dipole correction. Its k-mesh is 2×2 shifted for structures and 3×3 shifted for energies, which are extrapolated from a Gaussian smearing of 0.2 eV. Each energy had a search for lower electronic states. rev-vdW-DF2's also tested for a magnet, and the other methods have spin only where it found one. Free molecules and solids were relaxed in rev-vdW-DF2 too, in cells and meshes of their own, and each method has one cutoff for them and the slab. Atoms count as bonded within 1.22 times the sum of their covalent radii plus 0.1 Å, and hollows of different stacking aren't told apart. Wavenumbers are with the slab held still, so by the reduced mass the stretch of a bond to one of its atoms is too low, by up to about half where that atom is much the lighter.", "search": "The learned potential PET-MAD relaxed 112 starts, which were made by docking it at random sites. It then tried 64 changes to the lowest. Another learned potential relaxed 144 more starts. DFT relaxed 5 of the proposed structures.", "known_errors": ["Against 9 binding energies of H, O and small molecules on Ru, Rh and Ir, derived from measurements, the mean absolute error was 0.33 eV (29% of the mean size) in rev-vdW-DF2, 0.49 (43%) in r²SCAN+rVV10, 0.33 (29%) in optB88-vdW and 0.29 (25%) in RPBE. In rev-vdW-DF2, all of them were too strong. RPBE's error is mostly that of NH₃ and two alkanes, which it binds too weakly or not at all. In rev-vdW-DF2, 7 differences between them of over 0.2 eV (0.61 on average) were 25% off, and 100% had the right sign. So rev-vdW-DF2 missed our pass mark (0.2 eV and 25%, with differences under 50% off and 85% right in sign). Trends between faces are barely tested. No measured case had a halogen, a precursor or a large ligand, or was on Mo or a compound.", "A random 75 early fragments were searched again, about three times as hard and from another seed. In rev-vdW-DF2 that found a state over 0.1 eV lower (3% of a mean formation energy) in 6 of them, by at most 0.8 eV. The larger ones among them had had about 50 to 65 starts on PET-MAD, where later ones have 112."], "adsorption_energy_eV": {"reaction": "CH3CHCH2(g) → CH3CHCH2*", "rev-vdW-DF2": -1.08, "r²SCAN+rVV10": -1.27, "optB88-vdW": -1.05, "RPBE": -0.23, "range": "1.04 eV, 115% of their mean size (0.22 eV without RPBE)", "signs": "agree"}, "formation_energy_eV": {"reaction": "3 CH4(g) → CH3CHCH2* + 3 H2(g)", "rev-vdW-DF2": 1.75, "r²SCAN+rVV10": 1.9, "optB88-vdW": 1.76, "RPBE": 2.81, "range": "1.06 eV, 52% of their mean size (0.15 eV without RPBE)", "signs": "agree"}, "desorption": {"about": "Whole, by detailed balance with an ideal gas, assuming that every collision sticks with no barrier, on 15 sites a nm². It may react sooner. The adsorbate's atoms vibrate harmonically on a rigid slab, with imaginary modes and those under 50 cm⁻¹ raised to that, which understates the entropy of what is loosely bound.", "°C": [200, 300, 400], "rev-vdW-DF2_zero_point_change_on_adsorbing_eV": 0.03, "free_energy_of_adsorption_at_10_Pa_eV": {"rev-vdW-DF2": [0.26, 0.54, 0.81], "r²SCAN+rVV10": [0.08, 0.35, 0.63], "optB88-vdW": [0.3, 0.58, 0.85]}, "log10_rate_constant_per_s": {"rev-vdW-DF2": [6.9, 8.8, 10.1], "r²SCAN+rVV10": [4.9, 7.2, 8.7], "optB88-vdW": [7.3, 9.1, 10.4], "range": [2.4, 1.9, 1.7]}, "unbound_at_this_structure_or_too_weakly_bound_for_a_rate_in": ["RPBE"]}, "in_rev-vdW-DF2": {"bonded": "C to 1 Si (×2); H to 1 Nb", "bonds_to_the_slab_Å": {"C1–Si(s)": [1.95], "C4–Si(s)": [1.96], "H5–Nb(s)": [2.24]}, "own_bonds_Å": {"C1–H2": 1.1, "C1–H3": 1.11, "C1–C4": 1.55, "C4–H5": 1.14, "C4–C6": 1.54, "C6–H7": 1.1, "C6–H8": 1.1, "C6–H9": 1.1}, "bader_charge_e": -1.21, "bader_charges_e": {"C1": -0.6, "H2": 0.01, "H3": 0.02, "C4": -0.61, "H5": -0.07, "C6": 0.03, "H7": 0.01, "H8": 0.01, "H9": 0.0}, "work_function_eV": {"clean": 4.98, "with_it": 4.58}, "d_band_centre_of_the_bonded_atoms_when_clean_eV": 0.61, "largest_move_of_a_slab_atom_Å": 0.1, "wavenumbers_cm-1": "75 137 183 232 266 330 450 564 690 842 965 981 1000 1042 1123 1177 1312 1349 1381 1429 1436 2513 2911 2923 2966 2987 2999", "poses_and_their_eV_above_it_on_the_structures_mesh": [["C to 1 Si (×2); H to 1 Nb", 0.0], ["C to 1 Nb and 1 Si; H to 1 Nb; C to 1 Si", 0.01], ["C to 1 Si (×2); H to 1 Nb", 0.02], ["C to 1 Nb and 1 Si; H to 1 Nb; C to 1 Si", 0.08], ["C to 1 Si (×2)", 0.19]], "structure_Å": "C1 0.00 0.00 1.55; H2 0.80 0.70 1.85; H3 -0.19 -0.67 2.40; C4 -1.30 0.75 1.16; H5 -2.07 -0.05 0.92; C6 -1.93 1.53 2.32; H7 -2.88 1.99 2.02; H8 -1.25 2.32 2.66; H9 -2.13 0.85 3.17; Si(s) 0.40 -1.11 -0.01; Si(s) -0.96 1.90 -0.39; Nb(s) -1.90 -0.62 -1.24"}, "run_times": ["a search for a fragment's poses with the learned potential PET-MAD (96 atoms): 447 s on 16 vCPUs (AMD EPYC).", "relaxations with a learned potential, and not DFT (96 atoms): 17 s on one shared H100.", "rev-vdW-DF2 relaxation of a slab, 6 runs (87 to 96 atoms): 33 to 183 s each on 16 vCPUs (AMD EPYC, Intel Xeon).", "rev-vdW-DF2 single point on a slab, with a search for lower electronic states, 4 runs (87 to 96 atoms): 16 to 248 s each on 16 vCPUs (AMD EPYC).", "r²SCAN+rVV10 single point on a slab, with a search for lower electronic states, 2 runs (87 to 96 atoms): 89 to 160 s each on 16 vCPUs (AMD EPYC).", "optB88-vdW single point on a slab, with a search for lower electronic states, 2 runs (87 to 96 atoms): 48 to 78 s each on 16 vCPUs (AMD EPYC, Intel Xeon).", "RPBE single point on a slab, with a search for lower electronic states, 2 runs (87 to 96 atoms): 24 to 45 s each on 16 vCPUs (AMD EPYC).", "rev-vdW-DF2 force constants of an adsorbate by finite differences in the DFT code, 2 runs (96 atoms): 399 to 502 s each on 16 vCPUs (AMD EPYC, Intel Xeon)."]}